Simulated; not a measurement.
{"formula": "CsNdMgTe3", "space_group": "Cmcm", "property": "effective masses", "method": {"name": "r²SCAN+rVV10 without spin–orbit coupling or phonons, as the bare bands' conductivity masses, averaged over each edge's carriers at 300 K", "program": "Our DFT code and BoltzTraP2 26.3.1", "known_error": "We have no test with 4f electrons in the core, and in our tests against HSE06 with spin–orbit coupling, r²SCAN's mean masses were 8% off for the electrons of 12 semiconductors and 13% off for the holes of nine, which were mostly too light."}, "notes": ["A carrier's mass is the harmonic mean over directions.", "The distance to the next band is the least at one k-point, among the states within 0.1 eV of the edge.", "Spin–orbit coupling on its heavy atoms can change the masses markedly.", "Real 4f levels, which are left out, can lie within the gap, and then take the place of a band edge.", "Coordinates of k are in the reciprocal axes of the conventional cell.", "The remaining notes are on the crystal's structure and ground state.", "Nd is calculated as trivalent, with its 4f electrons held in the core, so their moment and levels are left out. Its PAW file is pslibrary's, regenerated with an added f projector that was set by agreement with VASP.", "The gap in r²SCAN+rVV10 is typically 20 to 30% too narrow, by our tests.", "With spin–orbit coupling a gap in r²SCAN+rVV10 is usually too narrow, so it needn't be nearer the real one than the gap without.", "The ground state's values with spin–orbit coupling are our DFT code's without it, plus the changes that VASP finds in r²SCAN, since our DFT code can't add it with our PAW files that hold 4f electrons in the core."], "caution": "The crystal's structure or ground state is in some doubt; see the notes after the results.", "structure": {"cell": {"a": 4.596, "b": 16.655, "c": 12.103}, "sites": [["Cs", "4c", 0, 0.2566, 0.25], ["Nd", "4a", 0, 0, 0], ["Mg", "4c", 0, 0.5398, 0.25], ["Te", "4c", 0, 0.9397, 0.25], ["Te", "8f", 0, 0.3734, 0.5555]], "relaxed_in": "r²SCAN+rVV10", "starting_structure": "a calculated one from the Alexandria database"}, "values": {"electron_mass_mₑ": 0.56, "electron_masses_by_direction_mₑ": {"along a": 0.27, "along c": 0.93, "along b": 1.5}, "electron_density_of_states_mass_mₑ": 0.78, "effective_density_of_conduction_states_at_300_K_per_cm3": 1.7e+19, "conduction_bottom_at": "zone-boundary point k = (0, 1, 0)", "distance_to_the_next_conduction_band_eV": 0.18, "hole_mass_mₑ": 0.6, "hole_masses_by_direction_mₑ": {"along a": 0.24, "along b": 2.2, "along c": 3.2}, "hole_density_of_states_mass_mₑ": 1.0, "effective_density_of_valence_states_at_300_K_per_cm3": 2.6e+19, "valence_top_at": "Γ", "distance_to_the_next_valence_band_eV": 0.0}, "ground_state": {"method": "r²SCAN+rVV10", "program": "our DFT code", "energy_above_hull_meV_per_atom": 0, "magnetic_order_without_4f_moments": "none"}, "notes_on_the_results": {"notes": ["The remaining notes are on the crystal's structure and ground state.", "The ground state's band edges weren't searched for again with spin–orbit coupling, so its gap with that may be too wide."]}, "run_times": {"this_property": ["Our DFT code, r²SCAN+rVV10 single point with band energies, 6 runs (12 atoms, 24 k-points): from 9 s (bands at 156 k-points) to 40 s (bands at 320 k-points) on 16 vCPUs, summing to 2.4 min.", "BoltzTraP2, band interpolation and Boltzmann transport (12 atoms, 7 bands, 569 irreducible k-points): 11 s on 4 vCPUs (Intel Xeon).", "Together these used 39 vCPU-minutes."]}}